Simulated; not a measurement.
{"formula": "Y3Co2Si7", "space_group": "Cmmm", "property": "plasma frequency and Fermi velocity", "method": {"name": "r²SCAN", "program": "The DFT code and BoltzTraP2 26.3.1", "known_error": "In our tests on 28 metals, its plasma frequencies missed the measured ones by 13% in the median and were mostly too high, most of all in the magnets Fe and FeSn, at 1.7 and 2.6 times the measured."}, "notes": ["BoltzTraP2 interpolated the bands from 3372 irreducible k-points. The sums over the Fermi surface are at 300 K, without spin–orbit coupling. The plasma frequency is Drude's, unscreened. All electrons are taken to have one mean free path λ, which isn't calculated. Correlations that make electrons heavier are left out.", "The remaining notes are on the crystal's structure and ground state.", "r²SCAN puts the magnetic metals Cr, Fe and Co too low in energy beside many of their compounds, so one that has been made can seem unstable, most of all where that element is among its competing phases."], "structure": {"cell": {"a": 3.986, "b": 24.469, "c": 4.05}, "sites": [["Y", "2a", 0, 0, 0], ["Y", "4j", 0, 0.3155, 0.5], ["Co", "4i", 0, 0.1284, 0], ["Si", "2c", 0.5, 0, 0.5], ["Si", "4i", 0, 0.221, 0], ["Si", "4i", 0, 0.4106, 0], ["Si", "4j", 0, 0.0894, 0.5]], "relaxed_in": "r²SCAN", "starting_structure": "a calculated one from the Alexandria database"}, "values": {"plasma_frequency_eV": 4.09, "rms_fermi_velocity_1e5_m_per_s": 4.8, "resistivity_times_mean_free_path_1e-16_ohm_m2": 14.9, "lowest_plasma_frequency_eV": 2.48, "highest_plasma_frequency_eV": 4.98, "resistivity_times_mean_free_path_along_best_axis_1e-16_ohm_m2": 10.3, "resistivity_times_mean_free_path_along_worst_axis_1e-16_ohm_m2": 37.8}, "ground_state": {"method": "r²SCAN", "program": "dft", "energy_above_hull_meV_per_atom": 47, "magnetic_order": "none"}, "notes_on_the_results": {"notes": ["The plasma frequency is 4.98 eV along a, 4.38 along c and 2.48 along b, with a root mean square of 4.09. On their own k-mesh, these sums have 0.46 states per eV and atom at the Fermi level.", "The resistivity times λ is 10.3 × 10⁻¹⁶ Ω m² along a, 12.9 along c and 37.8 along b, with a harmonic mean of 14.9."]}, "run_times": {"this_property": ["r²SCAN single point with band energies, 10 runs (12 atoms, 240 k-points): from 8 s (bands at 96 k-points) to 34 s (bands at 1,686 k-points) on 16 vCPUs (AMD EPYC), summing to 3.4 min.", "BoltzTraP2, band interpolation and Boltzmann transport, 4 runs (12 atoms, 5 bands): from 4 s (96 irreducible k-points) to 10 s (1,224 irreducible k-points) on 4 vCPUs (AMD EPYC), summing to 23 s.", "BoltzTraP2, band interpolation and Boltzmann transport (12 atoms, 5 bands, 3,372 irreducible k-points): 32 s on 32 vCPUs (AMD EPYC).", "Together these used 73 vCPU-minutes."]}}